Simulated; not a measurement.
{"formula": "Sr", "space_group": "Fm-3m", "property": "sound speeds, the Debye temperature, and rough estimates of the thermal conductivity", "method": {"name": "Christoffel's equation for sound, starting from the crystal as relaxed in vdW-DF-cx", "program": "VASP 6.6.1", "run_in": "vdW-DF-cx", "by_quantity": ["Debye temperature, longitudinal speed of sound, transverse speed of sound: vdW-DF-cx, from the elastic constants"], "in_general": "The elastic constants, from strained cells in the ground state's own method, give the speeds and the Debye temperature. Cahill's model gives the conductivity of a glass, and Slack's formula a rough one for the crystal, with no scattering calculated and the anharmonicity guessed from Poisson's ratio. In our test on 51 measured crystals, with r²SCAN's elastic constants, Slack's was typically off by a factor of 2.6, either way. The ground state's own program gives the stresses. Our own scripts fit the elastic constants to them, and apply the published formulas."}, "structure": {"cell": {"a": 5.931}, "sites": [["Sr", "4a", 0, 0, 0]], "relaxed_in": "vdW-DF-cx", "starting_structure": "a measured one from the Crystallography Open Database"}, "values": {"longitudinal_sound_speed_of_a_polycrystal_in_km/s": 2.79, "shear_sound_speed_of_a_polycrystal_in_km/s": 1.59, "Debye_mean_of_the_sound_speeds_in_km/s": 1.62, "highest_sound_speed_in_any_direction_in_km/s": 3.43, "lowest_sound_speed_in_any_direction_in_km/s": 0.84, "acoustic_impedance_of_a_polycrystal_in_MRayl": 7.8, "Debye_temperature_from_the_elastic_constants_in_K": 129, "least_lattice_thermal_conductivity_at_300_K_by_Cahill's_model_in_W/(m_K)": 0.23, "lattice_thermal_conductivity_at_300_K_by_Slack's_formula_in_W/(m_K)": null}, "notes_on_the_results": {"notes": ["Sound, from the elastic constants by VASP's vdW-DF-cx: in a polycrystal 2.79 km/s lengthwise and 1.59 in shear, from a bulk modulus of 12.2 GPa, a shear modulus of 7.1 GPa and a density of 2.79 g/cm³. Its acoustic impedance is 7.8 MRayl.", "The three waves' speeds in km/s are 2.35, 2.35 and 2.31 along a. Over all directions they range from 0.84 to 3.43.", "Debye temperature: 129 K, from a mean speed of 1.62 km/s, which is over the single crystal's directions and weights the slowest waves most.", "Cahill's model gives 0.23 W/(m K) at 300 K for the conductivity that its lattice would have as a glass, which is roughly the least that it could have.", "In vdW-DF-cx it is a metal, whose electrons carry and scatter heat, so Slack's estimate is left out."]}, "run_times": {"this_calculation": ["The learned potential PET-OMat, finite-difference Hessian to precondition DFT's relaxation, 2 runs (1 atom): 1 s each on 4 vCPUs (Intel Xeon).", "VASP, vdW-DF-cx relaxation in a fixed cell for the elastic constants, 2 runs (1 atom, 20×20×20 k-mesh, 1 step): 84 to 87 s each on 16 vCPUs (AMD EPYC).", "Together these used 46 vCPU-minutes."]}}